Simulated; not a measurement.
{"series": "on β-Si₃N₄(0001) with 6.0 NH₂ and 6.0 NH per nm²: first M(NMe₂)₄ binds at N–H and loses NMe₂ as HNMe₂; then NH₃ replaces the grafted group's NMe₂ with NH₂, releasing HNMe₂ (twice); and in this step NH₃ replaces the grafted group's NMe₂ with NH₂, releasing HNMe₂", "what_changes": "the central atom M", "about": "These values are gathered from the members' own records, and the series may have further members that aren't given here. A pair of members is compared in the methods that have both. The methods disagree on it if two put it in opposite orders, each by more than any stated margin, and it's otherwise too close to tell if one is within that margin. Signs are counted likewise. A percentage is null where the mean size is within the margin. Agreement between methods doesn't show that they're right.", "quantities": [{"quantity": "the barrier from the lowest earlier minimum on the surface to the saddle, in eV", "methods_and_checks": ["Plane-wave PAW DFT on slabs in VASP 6.6.1, with no zero-point terms. A learned potential proposed the structures, r²SCAN+rVV10 converged them, and any other method is a single point on those. This sort of step missed our check against measurements. Against 4 measured apparent activation energies, of silanes with silica's OH and of water with Al–CH₃, with zero-point terms added, r²SCAN+rVV10 was off by 0.27 eV on average (31% of their mean size), and too low in 2. On the same structures the error was 0.26 eV (30%) in HSE06-D3(BJ), 0.28 eV (33%) in rev-vdW-DF2, 0.48 eV (56%) in RPBE. Of 5 differences over 0.3 eV between those cases, r²SCAN+rVV10 had the right sign in 3, and was off by 0.45 eV (55%) on average. One reference was measured in supercritical CO₂, and one is our slope through two measured rates. No barrier of a metal precursor, or on a nitride, was checked. As a rough test of energies, one molecule's ligand exchanges in r²SCAN+rVV10 released this share of a whole cycle's measured heat, which includes the film's condensation: 72% for Al₂O₃. These checks, and any counts of repeated searches, are from calculations in our DFT code, another code. On our DFT code's structures for 81 cases, VASP's barriers and energies differed from that code's by a mean 0.016 eV in r²SCAN+rVV10 (1.4% of their mean size), by 0.009 eV or less in HSE06-D3(BJ) and RPBE (under 1%), and by 0.031 eV in rev-vdW-DF2 (3%). In the 38 quickest of 64 cases that were repeated whole, r²SCAN+rVV10's values differed by a median 0.013 eV (1%). But three of those searches ended with another path or site, and had values up to fourfold, or 1.5 eV, apart. RPBE has no dispersion term, so can put a state that dispersion binds, as it does a large adsorbed molecule, far too high. The methods' agreement is therefore also counted without it. A value “on a cluster” is a hybrid's on the slab, corrected to the named method on a cluster that is cut from it, and so isn't independent of that hybrid's."], "agreement": {"margin": 0.03, "all methods but CCSD(T) on a cluster and RPBE and ωB97M-V on a cluster": {"on_each_pair's_order": {"agree": 0, "disagree": 0, "too_close_to_tell": 1}}, "all methods": {"on_each_pair's_order": {"agree": 0, "disagree": 0, "too_close_to_tell": 1}}, "HSE06-D3(BJ) against r²SCAN+rVV10": {"on_each_pair's_order": {"agree": 0, "disagree": 0, "too_close_to_tell": 1}, "mean_difference": 0.085, "mean_absolute_difference_as_percent_of_the_mean_size": 9.4}, "rev-vdW-DF2 against r²SCAN+rVV10": {"on_each_pair's_order": {"agree": 1, "disagree": 0}, "mean_difference": 0.005, "mean_absolute_difference_as_percent_of_the_mean_size": 1.7}, "RPBE against r²SCAN+rVV10": {"on_each_pair's_order": {"agree": 0, "disagree": 0, "too_close_to_tell": 1}, "mean_difference": 0.24, "mean_absolute_difference_as_percent_of_the_mean_size": 26.7}, "ωB97M-V on a cluster against r²SCAN+rVV10": {"on_each_pair's_order": {"agree": 1, "disagree": 0}, "mean_difference": 0.105, "mean_absolute_difference_as_percent_of_the_mean_size": 11.7}}}, {"quantity": "the largest rise on the whole way from the reactants to the products, any desorption included, in eV", "methods_and_checks": ["Plane-wave PAW DFT on slabs in VASP 6.6.1, with no zero-point terms. A learned potential proposed the structures, r²SCAN+rVV10 converged them, and any other method is a single point on those. This sort of step missed our check against measurements. Against 4 measured apparent activation energies, of silanes with silica's OH and of water with Al–CH₃, with zero-point terms added, r²SCAN+rVV10 was off by 0.27 eV on average (31% of their mean size), and too low in 2. On the same structures the error was 0.26 eV (30%) in HSE06-D3(BJ), 0.28 eV (33%) in rev-vdW-DF2, 0.48 eV (56%) in RPBE. Of 5 differences over 0.3 eV between those cases, r²SCAN+rVV10 had the right sign in 3, and was off by 0.45 eV (55%) on average. One reference was measured in supercritical CO₂, and one is our slope through two measured rates. No barrier of a metal precursor, or on a nitride, was checked. As a rough test of energies, one molecule's ligand exchanges in r²SCAN+rVV10 released this share of a whole cycle's measured heat, which includes the film's condensation: 72% for Al₂O₃. These checks, and any counts of repeated searches, are from calculations in our DFT code, another code. On our DFT code's structures for 81 cases, VASP's barriers and energies differed from that code's by a mean 0.016 eV in r²SCAN+rVV10 (1.4% of their mean size), by 0.009 eV or less in HSE06-D3(BJ) and RPBE (under 1%), and by 0.031 eV in rev-vdW-DF2 (3%). In the 38 quickest of 64 cases that were repeated whole, r²SCAN+rVV10's values differed by a median 0.013 eV (1%). But three of those searches ended with another path or site, and had values up to fourfold, or 1.5 eV, apart. RPBE has no dispersion term, so can put a state that dispersion binds, as it does a large adsorbed molecule, far too high. The methods' agreement is therefore also counted without it. A value “on a cluster” is a hybrid's on the slab, corrected to the named method on a cluster that is cut from it, and so isn't independent of that hybrid's."], "agreement": {"margin": 0.03, "all methods but CCSD(T) on a cluster and RPBE and ωB97M-V on a cluster": {"on_each_pair's_order": {"agree": 0, "disagree": 0, "too_close_to_tell": 1}}, "all methods": {"on_each_pair's_order": {"agree": 0, "disagree": 0, "too_close_to_tell": 1}}, "HSE06-D3(BJ) against r²SCAN+rVV10": {"on_each_pair's_order": {"agree": 0, "disagree": 0, "too_close_to_tell": 1}, "mean_difference": 0.025, "mean_absolute_difference_as_percent_of_the_mean_size": 2.6}, "rev-vdW-DF2 against r²SCAN+rVV10": {"on_each_pair's_order": {"agree": 0, "disagree": 0, "too_close_to_tell": 1}, "mean_difference": -0.02, "mean_absolute_difference_as_percent_of_the_mean_size": 2.1}, "RPBE against r²SCAN+rVV10": {"on_each_pair's_order": {"agree": 0, "disagree": 0, "too_close_to_tell": 1}, "mean_difference": 0.225, "mean_absolute_difference_as_percent_of_the_mean_size": 23.3}, "ωB97M-V on a cluster against r²SCAN+rVV10": {"on_each_pair's_order": {"agree": 0, "disagree": 0, "too_close_to_tell": 1}, "mean_difference": 0.04, "mean_absolute_difference_as_percent_of_the_mean_size": 6.2}}}, {"quantity": "the saddle's energy from the gas, in eV", "methods_and_checks": ["Plane-wave PAW DFT on slabs in VASP 6.6.1, with no zero-point terms. A learned potential proposed the structures, r²SCAN+rVV10 converged them, and any other method is a single point on those. This sort of step missed our check against measurements. Against 4 measured apparent activation energies, of silanes with silica's OH and of water with Al–CH₃, with zero-point terms added, r²SCAN+rVV10 was off by 0.27 eV on average (31% of their mean size), and too low in 2. On the same structures the error was 0.26 eV (30%) in HSE06-D3(BJ), 0.28 eV (33%) in rev-vdW-DF2, 0.48 eV (56%) in RPBE. Of 5 differences over 0.3 eV between those cases, r²SCAN+rVV10 had the right sign in 3, and was off by 0.45 eV (55%) on average. One reference was measured in supercritical CO₂, and one is our slope through two measured rates. No barrier of a metal precursor, or on a nitride, was checked. As a rough test of energies, one molecule's ligand exchanges in r²SCAN+rVV10 released this share of a whole cycle's measured heat, which includes the film's condensation: 72% for Al₂O₃. These checks, and any counts of repeated searches, are from calculations in our DFT code, another code. On our DFT code's structures for 81 cases, VASP's barriers and energies differed from that code's by a mean 0.016 eV in r²SCAN+rVV10 (1.4% of their mean size), by 0.009 eV or less in HSE06-D3(BJ) and RPBE (under 1%), and by 0.031 eV in rev-vdW-DF2 (3%). In the 38 quickest of 64 cases that were repeated whole, r²SCAN+rVV10's values differed by a median 0.013 eV (1%). But three of those searches ended with another path or site, and had values up to fourfold, or 1.5 eV, apart. RPBE has no dispersion term, so can put a state that dispersion binds, as it does a large adsorbed molecule, far too high. The methods' agreement is therefore also counted without it. A value “on a cluster” is a hybrid's on the slab, corrected to the named method on a cluster that is cut from it, and so isn't independent of that hybrid's."], "agreement": {"margin": 0.03, "all methods but CCSD(T) on a cluster and RPBE and ωB97M-V on a cluster": {"on_each_pair's_order": {"agree": 1, "disagree": 0}}, "all methods": {"on_each_pair's_order": {"agree": 1, "disagree": 0}}, "HSE06-D3(BJ) against r²SCAN+rVV10": {"on_each_pair's_order": {"agree": 1, "disagree": 0}, "mean_difference": 0.11, "mean_absolute_difference_as_percent_of_the_mean_size": 40.0}, "rev-vdW-DF2 against r²SCAN+rVV10": {"on_each_pair's_order": {"agree": 1, "disagree": 0}, "mean_difference": 0.075, "mean_absolute_difference_as_percent_of_the_mean_size": 27.3}, "RPBE against r²SCAN+rVV10": {"on_each_pair's_order": {"agree": 1, "disagree": 0}, "mean_difference": 0.71, "mean_absolute_difference_as_percent_of_the_mean_size": 258.2}, "ωB97M-V on a cluster against r²SCAN+rVV10": {"on_each_pair's_order": {"agree": 1, "disagree": 0}, "mean_difference": 0.145, "mean_absolute_difference_as_percent_of_the_mean_size": 52.7}}}, {"quantity": "the adsorption energy, in eV", "methods_and_checks": ["Plane-wave PAW DFT on slabs in VASP 6.6.1, with no zero-point terms. A learned potential proposed the structures, r²SCAN+rVV10 converged them, and any other method is a single point on those. This sort of step missed our check against measurements. Against 4 measured apparent activation energies, of silanes with silica's OH and of water with Al–CH₃, with zero-point terms added, r²SCAN+rVV10 was off by 0.27 eV on average (31% of their mean size), and too low in 2. On the same structures the error was 0.26 eV (30%) in HSE06-D3(BJ), 0.28 eV (33%) in rev-vdW-DF2, 0.48 eV (56%) in RPBE. Of 5 differences over 0.3 eV between those cases, r²SCAN+rVV10 had the right sign in 3, and was off by 0.45 eV (55%) on average. One reference was measured in supercritical CO₂, and one is our slope through two measured rates. No barrier of a metal precursor, or on a nitride, was checked. As a rough test of energies, one molecule's ligand exchanges in r²SCAN+rVV10 released this share of a whole cycle's measured heat, which includes the film's condensation: 72% for Al₂O₃. These checks, and any counts of repeated searches, are from calculations in our DFT code, another code. On our DFT code's structures for 81 cases, VASP's barriers and energies differed from that code's by a mean 0.016 eV in r²SCAN+rVV10 (1.4% of their mean size), by 0.009 eV or less in HSE06-D3(BJ) and RPBE (under 1%), and by 0.031 eV in rev-vdW-DF2 (3%). In the 38 quickest of 64 cases that were repeated whole, r²SCAN+rVV10's values differed by a median 0.013 eV (1%). But three of those searches ended with another path or site, and had values up to fourfold, or 1.5 eV, apart. RPBE has no dispersion term, so can put a state that dispersion binds, as it does a large adsorbed molecule, far too high. The methods' agreement is therefore also counted without it. A value “on a cluster” is a hybrid's on the slab, corrected to the named method on a cluster that is cut from it, and so isn't independent of that hybrid's."], "agreement": {"margin": 0.03, "all methods but CCSD(T) on a cluster and RPBE and ωB97M-V on a cluster": {"on_each_pair's_order": {"agree": 1, "disagree": 0}}, "all methods": {"on_each_pair's_order": {"agree": 1, "disagree": 0}}, "HSE06-D3(BJ) against r²SCAN+rVV10": {"on_each_pair's_order": {"agree": 1, "disagree": 0}, "mean_difference": 0.03, "mean_absolute_difference_as_percent_of_the_mean_size": 8.0}, "rev-vdW-DF2 against r²SCAN+rVV10": {"on_each_pair's_order": {"agree": 1, "disagree": 0}, "mean_difference": 0.06, "mean_absolute_difference_as_percent_of_the_mean_size": 9.6}, "RPBE against r²SCAN+rVV10": {"on_each_pair's_order": {"agree": 1, "disagree": 0}, "mean_difference": 0.47, "mean_absolute_difference_as_percent_of_the_mean_size": 75.2}, "ωB97M-V on a cluster against r²SCAN+rVV10": {"on_each_pair's_order": {"agree": 1, "disagree": 0}, "mean_difference": 0.035, "mean_absolute_difference_as_percent_of_the_mean_size": 5.6}}}, {"quantity": "the reaction energy, in eV"}]}